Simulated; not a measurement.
{"formula": "ScPSe3S", "space_group": "P-1", "property": "orbital make-up of the electronic states", "method": {"name": "r²SCAN+rVV10, with Löwdin's projections of the states", "program": "our DFT code", "known_error": "In our tests on 61 crystals, our DFT code and VASP agreed within 0.05 eV on a centre and 1 point on a share nine times in ten, but another choice of orbitals often changes a share by 10 to 60% of itself, and typically moves a centre by 0.1 eV, or by 0.3 for an early metal's d and 0.7 for a metal's p."}, "notes": ["Our DFT code projects the states on free atoms' orbitals, made orthogonal by Löwdin's method, and our own script averages over energy, so counts and shares are approximate.", "A shell's centre is the mean energy of the middle 80% of its filled states, over all its element's atoms, and its marks are the means around their 10% and 90% points. Its count includes its share of the bonds, so a formally empty shell has one too.", "Energies are from the valence-band top, and states are counted down to −17 eV. A shell may have gaps between its marks, so its centre is a mean and needn't be a level. Weight in a distant band can pull a mark far out, and the centre too.", "The shares of the highest filled and the lowest empty state are means over any states that are degenerate with them. Those within 0.3 eV can differ, since a flatter band nearby can outweigh that state.", "The rest of the states lies in shells that aren't named, such as most elements' outer s, or in no orbital, as between the atoms. Most metals' empty p shells aren't projected on, so their neighbours' counts and shares take in part of that weight.", "The d shell of Sc is wide enough to take in part of the neighbours' states, so its weight in the filled states can be too high.", "These states are calculated without spin–orbit coupling, which would split Se 4p.", "The remaining notes are on the crystal's structure and ground state.", "The gap in r²SCAN+rVV10 is typically 20 to 30% too narrow, by our tests."], "values": {"filled_shells": {"Sc 3d": {"electrons_per_atom": 1.6, "centre_eV": -2.12, "lower_mark_eV": null, "upper_mark_eV": -0.5}, "P 3p": {"electrons_per_atom": 2.9, "centre_eV": null, "lower_mark_eV": null, "upper_mark_eV": -3.6}, "Se 4p": {"electrons_per_atom": 4.5, "centre_eV": -2.13, "lower_mark_eV": -5.5, "upper_mark_eV": -0.4}, "S 3p": {"electrons_per_atom": 4.6, "centre_eV": -2.87, "lower_mark_eV": -5.8, "upper_mark_eV": -0.8}}, "shares_within_0.3_eV_of_the_valence_band_top_percent": {"Se 4p": 77, "S 3p": 11, "Sc 3d": 8, "P 3p": 1, "the rest": 3}, "shares_within_0.3_eV_of_the_conduction_band_bottom_percent": {"Sc 3d": 44, "Se 4p": 27, "S 3p": 4, "P 3p": 2, "the rest": 24}, "shares_of_the_highest_filled_state_percent": {"Se 4p": 76, "S 3p": 11, "Sc 3d": 10, "the rest": 2}, "shares_of_the_lowest_empty_state_percent": {"Sc 3d": 38, "Se 4p": 30, "S 3p": 4, "P 3p": 1, "the rest": 27}}, "structure": {"cell": {"a": 6.499, "b": 6.728, "c": 6.955, "alpha": 84.63, "beta": 89.45, "gamma": 78.54}, "sites": [["Sc", "2i", 0.2114, 0.1869, 0.0653], ["P", "2i", 0.3133, 0.7764, 0.8094], ["Se", "2i", 0.0642, 0.0531, 0.7401], ["Se", "2i", 0.119, 0.5439, 0.787], ["Se", "2i", 0.4127, 0.2636, 0.374], ["S", "2i", 0.4138, 0.7886, 0.0874]], "relaxed_in": "r²SCAN+rVV10", "starting_structure": "a calculated one from the Open Quantum Materials Database"}, "ground_state": {"method": "r²SCAN+rVV10", "program": "our DFT code", "energy_above_hull_meV_per_atom": 5, "magnetic_order": "none"}, "notes_on_the_results": {"notes": ["Part of P 3p lies far down, among the s bands, which pull its lower mark down to −13.0 eV, and can pull its centre too, which comes out at −6.90 eV, so neither is given as a value.", "Part of Sc 3d lies far down, among the s bands, which pull its lower mark down to −8.7 eV, so that isn't given as a value."]}, "run_times": {"this_property": ["Our DFT code, r²SCAN+rVV10 single point with density of states (12 atoms, 4×4×4 k-mesh, 648-point k-mesh for the density of states): 49 s on 16 vCPUs (AMD EPYC)."]}}